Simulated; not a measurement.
{"formula": "TiCoNiAl", "space_group": "F-43m", "property": "relaxed structure and formation energy", "method": {"name": "r²SCAN", "program": "dft", "known_error": "On magnetic metals in our tests, it missed measured formation enthalpies by 0.08 eV per atom and volumes by 2% on average. Its competing phases and elements may have used any of our builds. Put on one zero, their energies agreed within 0.13 meV per atom in nine of ten, but about one magnetic run in fifty ended in another state."}, "notes": ["A learned potential took the relaxation's first steps, and DFT finished it. No distortion of lower symmetry was looked for, except any that an order of spins or orbitals brings, so the crystal may be unstable against one.", "The hull is built from a list of measured and predicted phases of these elements, in the same method. Most of those were relaxed by a learned potential and then loosely by DFT, which in a few left the potential's cell as it was.", "In our tests the cohesive energies of 22 transition metals missed by 0.4 eV per atom on average, and a compound carries its elements' errors in proportion.", "The states at the Fermi level are averaged over about 0.1 eV.", "Our list of phases has no other structure of this formula, so none was compared.", "r²SCAN puts the magnetic metals Cr, Fe and Co too low in energy beside many of their compounds, so one that has been made can seem unstable, most of all where that element is among its competing phases. In our tests, the formation energies of CoSb, Co₂P, Zr₂Co, HfCo₂, FeGe, FeSi and Cr₃Si lay about 0.1 to 0.2 eV per atom above measured ones, but those of Pt's alloys with Cr or Fe (CrPt₃, FePt, FePt₃ and Fe₃Pt) lay about as far below.", "r²SCAN can give a metal moments that are too large, or that the real one lacks, and can choose the wrong order."], "structure": {"cell": {"a": 5.856}, "sites": [["Ti", "4a", 0, 0, 0], ["Co", "4c", 0.25, 0.25, 0.25], ["Ni", "4d", 0.75, 0.75, 0.75], ["Al", "4b", 0.5, 0.5, 0.5]], "relaxed_in": "r²SCAN", "before_relaxation": {"source": "a calculated one from the Open Quantum Materials Database", "space_group": "F-43m", "cell": {"a": 5.841}, "sites": [["Ti", "4a", 0, 0, 0], ["Co", "4c", 0.25, 0.25, 0.25], ["Ni", "4d", 0.75, 0.75, 0.75], ["Al", "4b", 0.5, 0.5, 0.5]]}}, "values": {"formation_energy_eV_per_atom": -0.628, "energy_above_hull_meV_per_atom": 0, "cohesive_energy_eV_per_atom": 5.04, "band_gap_eV": 0.0, "states_at_fermi_level_per_eV_per_atom": 0.21, "unenhanced_sommerfeld_coefficient_mJ_per_K2_per_mol_of_atoms": 0.5, "density_g_per_cm3": 6.37, "volume_Å3_per_atom": 12.55, "magnetic_order": "ferromagnetic", "kind_of_order_is_decided_in_this_method": true, "net_moment_μB_per_formula_unit": 2.0, "dimensions_of_bonding": 3, "is_polar": false, "nearest_neighbours_Å": {"Co–Al": 2.54, "Ti–Co": 2.54, "Ti–Ni": 2.54}, "neighbours": {"Ti": "4 Co at 2.54 Å, 4 Ni at 2.54 Å and 6 Al at 2.93 Å", "Co": "4 Ti at 2.54 Å, 4 Al at 2.54 Å and 6 Ni at 2.93 Å", "Ni": "4 Ti at 2.54 Å, 4 Al at 2.54 Å and 6 Co at 2.93 Å", "Al": "4 Co at 2.54 Å, 4 Ni at 2.54 Å and 6 Ti at 2.93 Å"}, "lowest_mixture_of_other_formulas": [{"formula": "Co2TiAl", "space_group": "Fm-3m", "share_of_atoms": 0.5, "formation_energy_eV_per_atom": -0.604, "structure_is_from": "the Materials Project"}, {"formula": "Ni2TiAl", "space_group": "Fm-3m", "share_of_atoms": 0.5, "formation_energy_eV_per_atom": -0.636, "structure_is_from": "the Materials Project"}], "energy_above_that_mixture_meV_per_atom": -8}, "notes_on_the_results": {"notes": ["The formation energy is relative to ω-Ti (lower in r²SCAN than its usual form), ferromagnetic fcc Co (lower in r²SCAN than its usual form), ferromagnetic fcc Ni and fcc Al.", "Its electrons could fill whole bands, but these overlap the next by at least 1.10 eV."]}, "run_times": {"relaxation_and_ground_state": ["The learned potential PET-OMat, first guess at the structure, which DFT may not use (4 atoms): 9 s on 4 vCPUs (AMD EPYC).", "r²SCAN single point, 11 runs: from 6 s (4 atoms, 9×9×9 k-mesh, light settings) to 43 s (16 atoms, 216 k-points, spin-polarised, light settings) on 4 vCPUs (AMD EPYC), summing to 3.3 min.", "r²SCAN single point (16 atoms, 432 k-points, spin-polarised): 28 s on 16 vCPUs (AMD EPYC).", "r²SCAN relaxation (4 atoms, 9×9×9 k-mesh, spin-polarised, 5 steps): 12 s on 4 vCPUs (AMD EPYC).", "r²SCAN relaxation, 3 runs (spin-polarised): from 10 s (4 atoms, 16×16×16 k-mesh, 3 steps) to 23 s (16 atoms, 196 k-points, 5 steps) on 16 vCPUs (AMD EPYC), summing to 49 s.", "r²SCAN single point with band energies, 2 runs (4 atoms, 16×16×16 k-mesh, spin-polarised): 20 s (bands at 5 k-points) and 22 s (bands at 145 k-points) on 4 vCPUs (AMD EPYC).", "Together these used 38 vCPU-minutes."]}}